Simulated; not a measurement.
{"formula": "Ba2RhZn3Ge4", "space_group": "P-4m2", "property": "Bader charges", "method": {"name": "r²SCAN, with Bader's analysis of the density", "program": "our DFT code", "known_error": "In our tests on over 100 crystals, our DFT code's and VASP's mean charges of an element differed by 0.01 e in the median, and by about 0.3 e at most, in perchlorates, where our DFT code's match a calculation with all the electrons."}, "notes": ["Sites are numbered by element in the order of the structure's list, and are given only where an element's atoms differ by 0.05 e or more.", "A Bader charge is not an oxidation state: in a salt it's usually smaller, and in an alloy it also counts how the atoms share the space.", "Our own script averages the atoms' charges, and gives any maximum of the density on a bond between two like atoms of a non-metal or metalloid to those atoms.", "Electrons between the atoms, as in an electride, count as an atom's unless the density has a maximum there."], "values": {"mean_charges_e": {"Ba": 1.23, "Rh": -0.64, "Zn": 0.06, "Ge": -0.51}, "charges_of_unlike_sites_e": {"Zn1": 0.15, "Zn2": 0.02, "Ge1": -0.55, "Ge2": -0.54, "Ge3": -0.47}, "mean_basin_volumes_Å3": {"Ba": 25.1, "Rh": 21.6, "Zn": 16.8, "Ge": 22.7}}, "structure": {"cell": {"a": 4.513, "c": 10.453}, "sites": [["Ba", "2g", 0, 0.5, 0.2477], ["Rh", "1a", 0, 0, 0], ["Zn", "1b", 0.5, 0.5, 0], ["Zn", "2g", 0, 0.5, 0.6288], ["Ge", "1c", 0.5, 0.5, 0.5], ["Ge", "1d", 0, 0, 0.5], ["Ge", "2g", 0, 0.5, 0.8855]], "relaxed_in": "r²SCAN", "starting_structure": "a calculated one from the Alexandria database"}, "ground_state": {"method": "r²SCAN", "program": "our DFT code", "energy_above_hull_meV_per_atom": 102, "magnetic_order": "none"}, "run_times": {"this_property": ["Our DFT code, r²SCAN single point with Bader charges (10 atoms, 432 k-points): 49 s on 4 vCPUs (AMD EPYC)."]}}